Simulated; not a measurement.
{"material": "Ag₃In on Ge(110)", "family": "metallic compounds on silicon and germanium", "design": {"semiconductor": "Ge", "face": "(110)", "contact": "Ag3In"}, "name": "Ag₃In on Ge(110)", "semiconductor": "Ge", "semiconductor_face": "(110)", "contact": "Ag3In", "contact_structure": "relaxed from COD 1510013", "contact_space_group": "Pm-3m", "spin": "none, so any magnetic order is left out", "terminating_element": null, "segregated_element": null, "method": "Periodic cells of alternating semiconductor and contact, each with two interfaces and its own orientation of the contact, which takes the strain. The learned potential PET-MAD chose each cell's endings and arrangement. Our DFT code then relaxed all but the semiconductor's middle in r²SCAN (PAW, 480 eV). A barrier joins r²SCAN's Fermi level to the bulk's HSE06 band edges through the electrostatic potential in that middle, with spin–orbit coupling in the valence edge. It and the interface energy are means of the cell's two interfaces. The interface energy is against the bulk semiconductor and the strained contact, whose strain energy is the learned potential's, at the chemical potentials given, which are in the middle of any range that is left free, and against the pure element for any added atoms. That with no reservoir has each cell at the potentials that favour it least, of those that the two crystals allow. A relaxation has settled once its forces are under 0.12 eV/Å and the next step promises under 0.03 eV, or once they are under 0.35 eV/Å and two steps have gained under 0.03 eV.", "check_against_measurements": {"summary": "This method failed its comparison with measurements on such contacts. Against published barriers of 12 compound contacts on Si and Ge, half of them sputtered nitrides and most with one reading, it was 0.30 eV off (root mean square). The difference between two contacts was 0.36 eV off, which is worse than the 0.26 eV of predicting none, and had the right sign in only 7 of 18 pairs that differ by 0.2 eV or more. Three of the nitrides, including the worst miss, had an amorphous layer at the interface, which the calculation lacks, but it fails without them too. SiGe and interface energies are unchecked. So these values are this method's, and aren't known to be a real contact's.", "properties": {}}, "known_limit": "In the comparison with measurements, six of the seven contacts on Ge whose electron barriers were calculated under 0.35 eV measure 0.49 to 0.60 eV. So a low calculated electron barrier on Ge, or a high one for holes, is probably not a real contact's.", "notes": ["every interface is clean and at 0 K; the search lets the outer 3 to 4 Å of each crystal mix, which for a reactive metal can take up most or all of the contact, as that may be only 11 Å thick", "the search is short and can miss the lowest arrangement, and the barriers have no image lowering or band bending", "the k-mesh is shifted to leave out the zone's centre, so states at a band's very edge aren't sampled; a negative barrier means that the Fermi level lies in the band, and its size is rough", "VASP supplied the band edges' small steps from the k-mesh to the true extrema, and the spin–orbit shift"], "caution": "Some of these results are doubtful; see the notes after them.", "electron_barrier_eV": 0.72, "hole_barrier_eV": -0.06, "hse06_band_gap_eV": 0.65, "interface_energy_J_per_m2": 0.69, "interface_energy_with_no_reservoir_J_per_m2": 0.73, "values_are": "means over the cells", "cells_without_a_result": 0, "barrier_standard_error_eV": 0.08, "barrier_standard_error_is": "from the 0.14 eV by which such a contact's cells usually scatter", "chemical_potentials_against_the_elements_eV": {"Ge": 0.0, "Ag": -0.03, "In": -0.08}, "cells": [{"contact_face": "(100)", "contact_strains_percent": [1.7, -4.1], "area_angstrom2": 68.3, "formula": "Ag39Ge78In17", "electron_barrier_eV": 0.7, "hole_barrier_eV": -0.05, "interface_energy_J_per_m2": 0.65, "k_mesh": [6, 2, 1], "largest_force_eV_per_angstrom": 0.09, "relaxation_settled": true, "thickest_mixed_layer_angstrom": 0.0, "contact_atoms": 56, "contact_atoms_over_3.6_angstrom_from_the_semiconductors": 40, "structure_from_the_learned_potential": {"lattice_angstrom": [[0.0, 5.676, 0.0], [-12.04, 0.0, 0.0], [-1.667, -2.784, 41.891]], "species": ["Ag", "Ag", "Ag", "Ag", "Ag", "Ag", "Ag", "Ag", "Ag", "Ag", "Ag", "In", "In", "In", "In", "In", "Ge", "Ge", "Ge", "Ge", "Ge", "Ge", "Ge", "Ge", "Ge", "Ge", "Ge", "Ge", "Ge", "Ge", "Ge", "Ge", "Ge", "Ge", "Ge", "Ge", "Ge", "Ge", "Ge", "Ge", "Ge", "Ge", "Ge", "Ge", "Ge", "Ge", "Ge", "Ge", "Ge", "Ge", "Ge", "Ge", "Ge", "Ge", "Ge", "Ge", "Ge", "Ge", "Ge", "Ge", "Ge", "Ge", "Ge", "Ge", "Ge", "Ge", "Ge", "Ge", "Ge", "Ge", "Ge", "Ge", "Ge", "Ge", "Ge", "Ge", "Ge", "Ge", "Ge", "Ge", "Ge", "Ge", "Ge", "Ge", "Ge", "Ge", "Ge", "Ge", "Ge", "Ge", "Ge", "Ge", "Ge", "Ge", "In", "In", "Ag", "Ag", "In", "In", "Ag", "Ag", "Ag", "Ag", "Ag", "Ag", "Ag", "Ag", "Ag", "Ag", "Ag", "In", "Ag", "In", "Ag", "In", "Ag", "In", "Ag", "Ag", "Ag", "Ag", "Ag", "Ag", "Ag", "Ag", "Ag", "In", "Ag", "In", "Ag", "In", "Ag", "In"], "cartesian_positions_angstrom": [[-7.238, 0.603, -16.727], [-1.31, 0.694, -16.743], [-4.286, 3.418, -16.719], [-10.335, 0.713, -16.701], [-1.318, 3.555, -16.721], [-4.284, 0.6, -16.723], [-10.342, 3.581, -16.64], [-7.285, 3.434, -16.601], [-2.833, 4.866, -14.62], [-5.604, 4.781, -14.598], [-11.96, 2.243, -14.628], [-11.892, 5.131, -14.589], [-2.752, 1.971, -14.589], [-9.133, 2.092, -14.508], [-8.497, 5.007, -14.511], [-5.888, 1.873, -14.503], [-4.007, 4.415, -12.195], [-2.062, 2.831, -12.101], [0.013, 4.205, -12.092], [-5.985, 2.902, -12.046], [-10.016, 2.761, -12.008], [-8.051, 4.268, -11.974], [-4.012, 0.013, -10.085], [-2.016, 1.414, -10.072], [-0.02, 5.647, -10.071], [-5.994, 1.447, -10.048], [-10.046, 1.364, -10.015], [-8.003, 0.036, -10.011], [-4.005, 4.272, -8.056], [-2.01, 2.824, -8.046], [-10.041, 2.836, -8.037], [-0.012, 4.258, -8.037], [-6.006, 2.842, -8.029], [-8.019, 4.256, -8.03], [-2.007, 1.419, -6.02], [-10.033, 1.419, -6.02], [-6.02, 1.419, -6.02], [0.0, 0.0, -6.02], [-8.027, 0.0, -6.02], [-4.013, 0.0, -6.02], [0.0, 4.257, -4.013], [-8.027, 4.257, -4.013], [-4.013, 4.257, -4.013], [-10.033, 2.838, -4.013], [-6.02, 2.838, -4.013], [-2.007, 2.838, -4.013], [-10.033, 1.419, -2.007], [-6.02, 1.419, -2.007], [-2.007, 1.419, -2.007], [-8.027, 0.0, -2.007], [-4.013, 0.0, -2.007], [0.0, 0.0, -2.007], [-8.027, 4.257, 0.0], [-4.013, 4.257, 0.0], [0.0, 4.257, 0.0], [-6.02, 2.838, 0.0], [-2.007, 2.838, 0.0], [-10.033, 2.838, 0.0], [-6.02, 1.419, 2.007], [-2.007, 1.419, 2.007], [-10.033, 1.419, 2.007], [-4.013, 0.0, 2.007], [0.0, 0.0, 2.007], [-8.027, 0.0, 2.007], [-4.013, 4.257, 4.013], [0.0, 4.257, 4.013], [-8.027, 4.257, 4.013], [-2.007, 2.838, 4.013], [-10.033, 2.838, 4.013], [-6.02, 2.838, 4.013], [-2.007, 1.419, 6.02], [-10.033, 1.419, 6.02], [-6.02, 1.419, 6.02], [0.0, 0.0, 6.02], [-8.027, 0.0, 6.02], [-4.013, 0.0, 6.02], [-8.028, 4.259, 8.031], [-4.013, 4.259, 8.034], [-10.033, 2.835, 8.033], [-2.011, 2.831, 8.037], [-0.002, 4.263, 8.05], [-6.02, 2.827, 8.054], [-8.028, 5.67, 10.043], [-10.038, 1.424, 10.047], [-4.016, 5.662, 10.055], [-2.006, 1.416, 10.052], [-12.04, 0.026, 10.06], [-6.02, 1.382, 10.064], [-7.981, 4.208, 12.023], [-10.079, 2.893, 12.031], [-4.063, 4.189, 12.039], [-1.959, 2.88, 12.039], [-0.0, 4.429, 12.154], [-6.029, 2.656, 12.161], [-7.603, 5.128, 14.492], [-10.337, 1.945, 14.492], [-4.543, 2.246, 14.521], [-1.342, 4.874, 14.527], [-4.34, 5.15, 14.512], [-1.556, 1.972, 14.518], [-10.583, 4.846, 14.538], [-7.346, 2.222, 14.552], [-8.969, 3.54, 16.583], [-2.946, 3.56, 16.588], [-11.975, 0.646, 16.624], [-11.98, 3.453, 16.624], [-5.954, 0.776, 16.625], [-5.95, 3.645, 16.621], [-2.945, 0.719, 16.657], [-8.968, 0.704, 16.649], [-7.466, 2.146, 18.761], [-7.469, 4.977, 18.764], [-4.448, 4.991, 18.774], [-4.453, 2.16, 18.75], [-1.442, 2.116, 18.779], [-1.428, 4.947, 18.755], [-10.473, 4.94, 18.763], [-10.468, 2.109, 18.769], [-8.978, 0.698, 20.911], [-5.965, 0.713, 20.892], [-5.965, 3.552, 20.893], [-2.94, 3.56, 20.904], [-2.94, 0.721, 20.898], [-11.966, 0.707, 20.914], [-11.965, 3.546, 20.92], [-8.976, 3.537, 20.916], [-7.458, 2.093, 23.033], [-7.475, 4.946, 23.049], [-4.462, 4.97, 23.016], [-4.459, 2.129, 23.029], [-1.431, 2.156, 23.046], [-1.44, 5.004, 23.06], [-10.472, 4.972, 23.095], [-10.464, 2.119, 23.088]]}, "structure_relaxed_in_r2scan": {"lattice_angstrom": [[0.0, 5.676, 0.0], [-12.04, 0.0, 0.0], [-1.638, -2.789, 42.102]], "species": ["Ag", "Ag", "Ag", "Ag", "Ag", "Ag", "Ag", "Ag", "Ag", "Ag", "Ag", "In", "In", "In", "In", "In", "Ge", "Ge", "Ge", "Ge", "Ge", "Ge", "Ge", "Ge", "Ge", "Ge", "Ge", "Ge", "Ge", "Ge", "Ge", "Ge", "Ge", "Ge", "Ge", "Ge", "Ge", "Ge", "Ge", "Ge", "Ge", "Ge", "Ge", "Ge", "Ge", "Ge", "Ge", "Ge", "Ge", "Ge", "Ge", "Ge", "Ge", "Ge", "Ge", "Ge", "Ge", "Ge", "Ge", "Ge", "Ge", "Ge", "Ge", "Ge", "Ge", "Ge", "Ge", "Ge", "Ge", "Ge", "Ge", "Ge", "Ge", "Ge", "Ge", "Ge", "Ge", "Ge", "Ge", "Ge", "Ge", "Ge", "Ge", "Ge", "Ge", "Ge", "Ge", "Ge", "Ge", "Ge", "Ge", "Ge", "Ge", "Ge", "In", "In", "Ag", "Ag", "In", "In", "Ag", "Ag", "Ag", "Ag", "Ag", "Ag", "Ag", "Ag", "Ag", "Ag", "Ag", "In", "Ag", "In", "Ag", "In", "Ag", "In", "Ag", "Ag", "Ag", "Ag", "Ag", "Ag", "Ag", "Ag", "Ag", "In", "Ag", "In", "Ag", "In", "Ag", "In"], "cartesian_positions_angstrom": [[-7.218, 0.589, -16.764], [-1.346, 0.692, -16.787], [-4.311, 3.388, -16.784], [-10.33, 0.726, -16.758], [-1.385, 3.569, -16.826], [-4.272, 0.583, -16.792], [-10.301, 3.597, -16.664], [-7.317, 3.418, -16.602], [-2.816, 4.83, -14.646], [-5.577, 4.783, -14.64], [-12.032, 2.265, -14.798], [-11.885, 5.15, -14.565], [-2.769, 1.932, -14.508], [-9.288, 2.057, -14.415], [-8.408, 5.046, -14.426], [-5.91, 1.876, -14.478], [-4.001, 4.419, -12.166], [-2.074, 2.84, -12.05], [0.033, 4.189, -12.064], [-5.971, 2.898, -12.003], [-9.979, 2.781, -11.94], [-8.023, 4.267, -11.924], [-4.011, 0.023, -10.06], [-2.007, 1.416, -10.046], [-0.013, 5.643, -10.055], [-5.989, 1.455, -10.011], [-10.038, 1.362, -9.979], [-7.988, 0.04, -9.976], [-4.003, 4.266, -8.045], [-2.001, 2.833, -8.033], [-10.04, 2.841, -8.02], [-0.007, 4.254, -8.029], [-6.006, 2.856, -8.009], [-8.018, 4.25, -8.013], [-2.007, 1.419, -6.02], [-10.033, 1.419, -6.02], [-6.02, 1.419, -6.02], [0.0, 0.0, -6.02], [-8.027, 0.0, -6.02], [-4.013, 0.0, -6.02], [0.0, 4.257, -4.013], [-8.027, 4.257, -4.013], [-4.013, 4.257, -4.013], [-10.033, 2.838, -4.013], [-6.02, 2.838, -4.013], [-2.007, 2.838, -4.013], [-10.033, 1.419, -2.007], [-6.02, 1.419, -2.007], [-2.007, 1.419, -2.007], [-8.027, 0.0, -2.007], [-4.013, 0.0, -2.007], [0.0, 0.0, -2.007], [-8.027, 4.257, 0.0], [-4.013, 4.257, 0.0], [0.0, 4.257, 0.0], [-6.02, 2.838, 0.0], [-2.007, 2.838, 0.0], [-10.033, 2.838, 0.0], [-6.02, 1.419, 2.007], [-2.007, 1.419, 2.007], [-10.033, 1.419, 2.007], [-4.013, 0.0, 2.007], [0.0, 0.0, 2.007], [-8.027, 0.0, 2.007], [-4.013, 4.257, 4.013], [0.0, 4.257, 4.013], [-8.027, 4.257, 4.013], [-2.007, 2.838, 4.013], [-10.033, 2.838, 4.013], [-6.02, 2.838, 4.013], [-2.007, 1.419, 6.02], [-10.033, 1.419, 6.02], [-6.02, 1.419, 6.02], [0.0, 0.0, 6.02], [-8.027, 0.0, 6.02], [-4.013, 0.0, 6.02], [-8.029, 4.249, 8.013], [-4.013, 4.247, 8.014], [-10.032, 2.848, 8.011], [-2.01, 2.846, 8.013], [-0.0, 4.258, 8.035], [-6.02, 2.834, 8.039], [-8.035, 5.675, 10.004], [-10.035, 1.432, 10.004], [-4.011, 5.662, 10.014], [-2.013, 1.422, 10.003], [-12.041, 0.048, 10.02], [-6.021, 1.371, 10.027], [-7.98, 4.206, 11.966], [-10.094, 2.906, 11.968], [-4.068, 4.185, 11.978], [-1.952, 2.881, 11.971], [-0.012, 4.432, 12.095], [-6.034, 2.662, 12.103], [-7.588, 5.116, 14.434], [-10.349, 1.964, 14.435], [-4.563, 2.232, 14.489], [-1.33, 4.88, 14.49], [-4.335, 5.133, 14.448], [-1.584, 1.976, 14.439], [-10.566, 4.86, 14.507], [-7.352, 2.215, 14.518], [-8.969, 3.538, 16.557], [-2.947, 3.557, 16.555], [-11.98, 0.655, 16.612], [-11.991, 3.452, 16.614], [-5.955, 0.76, 16.623], [-5.949, 3.639, 16.622], [-2.95, 0.717, 16.598], [-8.971, 0.705, 16.596], [-7.478, 2.137, 18.763], [-7.488, 4.972, 18.78], [-4.432, 4.991, 18.781], [-4.454, 2.149, 18.747], [-1.466, 2.111, 18.796], [-1.412, 4.948, 18.754], [-10.475, 4.946, 18.77], [-10.462, 2.11, 18.779], [-8.996, 0.697, 20.982], [-5.972, 0.707, 20.929], [-5.958, 3.55, 20.926], [-2.929, 3.558, 20.951], [-2.937, 0.718, 20.961], [-11.964, 0.713, 20.971], [-11.95, 3.539, 20.986], [-8.981, 3.537, 20.969], [-7.446, 2.093, 23.104], [-7.484, 4.94, 23.143], [-4.442, 4.957, 23.086], [-4.474, 2.121, 23.098], [-1.417, 2.158, 23.154], [-1.416, 5.0, 23.164], [-10.46, 4.97, 23.217], [-10.448, 2.12, 23.215]]}}, {"contact_face": "(110)", "contact_strains_percent": [-4.1, -4.1], "area_angstrom2": 45.6, "formula": "Ag22Ge52In10", "electron_barrier_eV": 0.75, "hole_barrier_eV": -0.1, "interface_energy_J_per_m2": 0.74, "k_mesh": [4, 4, 1], "largest_force_eV_per_angstrom": 0.04, "relaxation_settled": true, "thickest_mixed_layer_angstrom": 0.0, "contact_atoms": 32, "contact_atoms_over_3.6_angstrom_from_the_semiconductors": 24, "structure_from_the_learned_potential": {"lattice_angstrom": [[4.013, 5.676, 0.0], [-4.013, 5.676, 0.0], [1.706, -0.006, 39.656]], "species": ["Ag", "Ag", "In", "In", "Ag", "Ag", "Ag", "Ag", "In", "In", "Ge", "Ge", "Ge", "Ge", "Ge", "Ge", "Ge", "Ge", "Ge", "Ge", "Ge", "Ge", "Ge", "Ge", "Ge", "Ge", "Ge", "Ge", "Ge", "Ge", "Ge", "Ge", "Ge", "Ge", "Ge", "Ge", "Ge", "Ge", "Ge", "Ge", "Ge", "Ge", "Ge", "Ge", "Ge", "Ge", "Ge", "Ge", "Ge", "Ge", "Ge", "Ge", "Ge", "Ge", "Ge", "Ge", "Ge", "Ge", "Ge", "Ge", "Ge", "Ge", "In", "In", "Ag", "Ag", "Ag", "Ag", "In", "In", "Ag", "Ag", "Ag", "Ag", "Ag", "Ag", "Ag", "In", "Ag", "In", "Ag", "Ag", "Ag", "Ag"], "cartesian_positions_angstrom": [[-2.829, 6.351, -16.693], [1.147, 6.366, -16.69], [1.168, 3.543, -16.657], [1.163, 9.219, -16.606], [-0.828, 2.118, -15.194], [-0.875, 7.805, -15.129], [3.157, 4.93, -15.034], [-0.805, 4.92, -14.983], [1.172, 6.449, -13.698], [-2.872, 6.382, -13.699], [0.033, 4.305, -12.223], [0.033, 9.984, -12.186], [-2.008, 8.473, -12.164], [2.005, 8.479, -12.113], [-0.005, 5.658, -10.094], [-0.002, 11.343, -10.073], [-2.001, 7.118, -10.063], [2.007, 7.11, -10.036], [0.002, 4.266, -8.048], [-0.001, 9.939, -8.041], [2.007, 2.837, -8.033], [-2.005, 2.843, -8.024], [-2.007, 7.095, -6.02], [2.007, 7.095, -6.02], [-4.013, 5.676, -6.02], [0.0, 5.676, -6.02], [0.0, 9.932, -4.013], [0.0, 4.257, -4.013], [-2.007, 8.514, -4.013], [-2.007, 2.838, -4.013], [-2.007, 7.095, -2.007], [2.007, 7.095, -2.007], [-4.013, 5.676, -2.007], [0.0, 5.676, -2.007], [0.0, 9.932, 0.0], [0.0, 4.257, 0.0], [-2.007, 8.514, 0.0], [-2.007, 2.838, 0.0], [-2.007, 7.095, 2.007], [2.007, 7.095, 2.007], [-4.013, 5.676, 2.007], [0.0, 5.676, 2.007], [0.0, 9.932, 4.013], [0.0, 4.257, 4.013], [-2.007, 8.514, 4.013], [-2.007, 2.838, 4.013], [-2.007, 7.095, 6.02], [2.007, 7.095, 6.02], [-4.013, 5.676, 6.02], [0.0, 5.676, 6.02], [2.006, 8.512, 8.03], [2.005, 2.836, 8.031], [-0.001, 4.261, 8.041], [0.0, 9.936, 8.042], [2.004, 7.107, 10.051], [-2.009, 7.107, 10.054], [0.004, 5.656, 10.079], [0.003, 11.332, 10.081], [2.009, 8.469, 12.14], [-2.005, 8.469, 12.147], [-0.032, 4.299, 12.195], [-0.032, 9.974, 12.2], [2.88, 6.405, 13.69], [-1.13, 6.395, 13.691], [-3.157, 4.922, 15.016], [0.864, 4.924, 15.024], [0.881, 2.122, 15.133], [0.874, 7.796, 15.141], [-1.137, 3.536, 16.619], [-1.138, 9.211, 16.626], [2.875, 6.357, 16.683], [-1.144, 6.354, 16.684], [0.871, 2.118, 18.257], [0.86, 4.945, 18.247], [0.873, 7.793, 18.256], [-3.152, 4.944, 18.248], [-1.142, 3.536, 19.822], [2.873, 6.367, 19.822], [-1.141, 9.211, 19.823], [-1.14, 6.37, 19.822], [-3.137, 4.948, 21.405], [0.853, 2.113, 21.388], [0.865, 4.943, 21.4], [0.867, 7.792, 21.386]]}, "structure_relaxed_in_r2scan": {"lattice_angstrom": [[4.013, 5.676, 0.0], [-4.013, 5.676, 0.0], [1.407, -0.021, 39.649]], "species": ["Ag", "Ag", "In", "In", "Ag", "Ag", "Ag", "Ag", "In", "In", "Ge", "Ge", "Ge", "Ge", "Ge", "Ge", "Ge", "Ge", "Ge", "Ge", "Ge", "Ge", "Ge", "Ge", "Ge", "Ge", "Ge", "Ge", "Ge", "Ge", "Ge", "Ge", "Ge", "Ge", "Ge", "Ge", "Ge", "Ge", "Ge", "Ge", "Ge", "Ge", "Ge", "Ge", "Ge", "Ge", "Ge", "Ge", "Ge", "Ge", "Ge", "Ge", "Ge", "Ge", "Ge", "Ge", "Ge", "Ge", "Ge", "Ge", "Ge", "Ge", "In", "In", "Ag", "Ag", "Ag", "Ag", "In", "In", "Ag", "Ag", "Ag", "Ag", "Ag", "Ag", "Ag", "In", "Ag", "In", "Ag", "Ag", "Ag", "Ag"], "cartesian_positions_angstrom": [[-2.606, 6.351, -16.741], [1.395, 6.362, -16.733], [1.398, 3.6, -16.632], [1.398, 9.272, -16.566], [-0.594, 2.129, -15.356], [-0.646, 7.809, -15.34], [3.397, 4.944, -14.863], [-0.563, 4.942, -14.843], [1.372, 6.636, -13.761], [-2.65, 6.553, -13.734], [-0.132, 4.258, -12.234], [-0.125, 9.942, -12.222], [-2.151, 8.489, -11.973], [1.863, 8.498, -11.944], [-0.104, 5.644, -10.096], [-0.102, 11.328, -10.086], [-2.104, 7.08, -9.965], [1.903, 7.072, -9.955], [-0.051, 4.26, -8.05], [-0.05, 9.937, -8.047], [1.955, 2.84, -8.0], [-2.059, 2.839, -7.997], [-2.007, 7.095, -6.02], [2.007, 7.095, -6.02], [-4.013, 5.676, -6.02], [0.0, 5.676, -6.02], [0.0, 9.932, -4.013], [0.0, 4.257, -4.013], [-2.007, 8.514, -4.013], [-2.007, 2.838, -4.013], [-2.007, 7.095, -2.007], [2.007, 7.095, -2.007], [-4.013, 5.676, -2.007], [0.0, 5.676, -2.007], [0.0, 9.932, 0.0], [0.0, 4.257, 0.0], [-2.007, 8.514, 0.0], [-2.007, 2.838, 0.0], [-2.007, 7.095, 2.007], [2.007, 7.095, 2.007], [-4.013, 5.676, 2.007], [0.0, 5.676, 2.007], [0.0, 9.932, 4.013], [0.0, 4.257, 4.013], [-2.007, 8.514, 4.013], [-2.007, 2.838, 4.013], [-2.007, 7.095, 6.02], [2.007, 7.095, 6.02], [-4.013, 5.676, 6.02], [0.0, 5.676, 6.02], [2.06, 8.516, 8.0], [2.059, 2.841, 8.0], [0.051, 4.261, 8.044], [0.051, 9.936, 8.044], [2.11, 7.081, 9.967], [-1.904, 7.082, 9.968], [0.106, 5.65, 10.081], [0.106, 11.326, 10.082], [2.159, 8.489, 11.98], [-1.856, 8.49, 11.981], [0.129, 4.272, 12.218], [0.13, 9.946, 12.22], [2.762, 6.556, 13.726], [-1.251, 6.554, 13.725], [-3.308, 4.922, 14.872], [0.7, 4.923, 14.872], [0.743, 2.11, 15.32], [0.745, 7.785, 15.317], [-1.27, 3.573, 16.589], [-1.268, 9.25, 16.586], [2.746, 6.34, 16.723], [-1.267, 6.341, 16.724], [0.791, 2.138, 18.313], [0.755, 4.957, 18.261], [0.783, 7.812, 18.311], [-3.262, 4.957, 18.261], [-1.223, 3.562, 19.806], [2.792, 6.376, 19.815], [-1.219, 9.236, 19.825], [-1.223, 6.383, 19.821], [-3.2, 4.956, 21.377], [0.767, 2.136, 21.32], [0.796, 4.954, 21.372], [0.797, 7.812, 21.321]]}}, {"contact_face": "(110)", "contact_strains_percent": [-4.1, -4.1], "area_angstrom2": 68.3, "formula": "Ag37Ge74In16", "electron_barrier_eV": 0.7, "hole_barrier_eV": -0.05, "interface_energy_J_per_m2": 0.68, "k_mesh": [4, 4, 1], "largest_force_eV_per_angstrom": 0.062, "relaxation_settled": true, "thickest_mixed_layer_angstrom": 0.5, "contact_atoms": 53, "contact_atoms_over_3.6_angstrom_from_the_semiconductors": 38, "structure_from_the_learned_potential": {"lattice_angstrom": [[4.013, 5.676, 0.0], [-8.027, 5.676, 0.0], [-0.86, -1.313, 40.094]], "species": ["Ag", "In", "In", "Ag", "Ag", "In", "Ag", "Ag", "Ag", "Ag", "Ag", "Ag", "Ag", "In", "In", "Ag", "In", "In", "Ag", "Ge", "Ge", "Ge", "Ge", "Ge", "Ge", "Ge", "Ge", "Ge", "Ge", "Ge", "Ge", "Ge", "Ge", "Ge", "Ge", "Ge", "Ge", "Ge", "Ge", "Ge", "Ge", "Ge", "Ge", "Ge", "Ge", "Ge", "Ge", "Ge", "Ge", "Ge", "Ge", "Ge", "Ge", "Ge", "Ge", "Ge", "Ge", "Ge", "Ge", "Ge", "Ge", "Ge", "Ge", "Ge", "Ge", "Ge", "Ge", "Ge", "Ge", "Ge", "Ge", "Ge", "Ge", "Ge", "Ge", "Ge", "Ge", "Ge", "Ge", "Ge", "Ge", "Ge", "Ge", "Ge", "Ge", "Ge", "Ge", "Ge", "Ge", "Ge", "Ge", "Ag", "Ge", "Ge", "In", "In", "In", "Ag", "Ag", "Ag", "Ag", "Ag", "Ag", "Ag", "Ag", "In", "In", "Ag", "In", "Ag", "Ag", "Ag", "Ag", "Ag", "Ag", "Ag", "In", "Ag", "In", "Ag", "In", "Ag", "Ag", "Ag", "Ag", "Ag", "Ag"], "cartesian_positions_angstrom": [[-4.856, 4.281, -18.099], [-2.116, 5.118, -18.054], [-0.786, 1.16, -18.016], [0.582, 5.807, -18.044], [-6.161, 7.964, -17.956], [-3.47, 8.956, -17.922], [-2.911, 2.664, -16.967], [-4.086, 6.571, -16.457], [-6.754, 5.6, -16.349], [-0.22, 3.47, -16.355], [2.423, 4.621, -16.146], [-1.307, 7.194, -16.181], [-3.246, 8.876, -14.92], [-4.406, 4.142, -15.001], [-6.054, 7.843, -14.684], [-2.225, 2.04, -14.482], [0.068, 5.472, -14.41], [-0.248, 0.249, -13.958], [-2.895, 6.307, -13.777], [-2.029, 8.426, -12.284], [-3.94, 4.242, -12.199], [2.003, 2.878, -12.068], [-1.944, 2.773, -12.065], [-0.007, 4.292, -12.022], [-3.983, 9.93, -11.943], [-4.012, 5.651, -10.12], [-2.026, 7.13, -10.123], [-6.009, 7.086, -10.082], [2.013, 7.077, -10.03], [-0.023, 5.704, -10.03], [-3.998, 11.351, -9.964], [-6.016, 8.5, -8.05], [-2.001, 8.495, -8.056], [-4.016, 4.269, -8.057], [-2.01, 2.839, -8.034], [0.001, 4.263, -8.034], [-4.003, 9.914, -7.996], [-2.007, 7.095, -6.02], [-6.02, 7.095, -6.02], [2.007, 7.095, -6.02], [-4.013, 5.676, -6.02], [-8.027, 5.676, -6.02], [0.0, 5.676, -6.02], [-4.013, 4.257, -4.013], [-4.013, 9.932, -4.013], [0.0, 4.257, -4.013], [-2.007, 8.514, -4.013], [-6.02, 8.514, -4.013], [-2.007, 2.838, -4.013], [-2.007, 7.095, -2.007], [-6.02, 7.095, -2.007], [2.007, 7.095, -2.007], [-4.013, 5.676, -2.007], [-8.027, 5.676, -2.007], [0.0, 5.676, -2.007], [-4.013, 4.257, 0.0], [-4.013, 9.932, 0.0], [0.0, 4.257, 0.0], [-2.007, 8.514, 0.0], [-6.02, 8.514, 0.0], [-2.007, 2.838, 0.0], [-2.007, 7.095, 2.007], [-6.02, 7.095, 2.007], [2.007, 7.095, 2.007], [-4.013, 5.676, 2.007], [-8.027, 5.676, 2.007], [0.0, 5.676, 2.007], [-4.013, 4.257, 4.013], [-4.013, 9.932, 4.013], [0.0, 4.257, 4.013], [-2.007, 8.514, 4.013], [-6.02, 8.514, 4.013], [-2.007, 2.838, 4.013], [-2.007, 7.095, 6.02], [-6.02, 7.095, 6.02], [2.007, 7.095, 6.02], [-4.013, 5.676, 6.02], [-8.027, 5.676, 6.02], [0.0, 5.676, 6.02], [-2.01, 8.564, 8.006], [-3.992, 4.261, 8.02], [-0.02, 4.241, 8.031], [-2.007, 2.813, 8.038], [-4.028, 9.967, 8.065], [1.991, 2.827, 8.06], [-3.941, 5.757, 9.972], [2.017, 6.995, 10.005], [-1.962, 7.215, 10.032], [-0.04, 5.658, 10.026], [-6.023, 7.051, 10.097], [-4.071, 11.14, 10.267], [-5.069, 9.108, 11.684], [-3.595, 4.636, 12.1], [-2.35, 2.518, 12.105], [-1.743, 8.454, 12.442], [-0.324, 4.551, 12.44], [-6.688, 6.9, 12.779], [-2.335, 6.051, 13.987], [0.386, 6.931, 14.008], [-3.68, 10.027, 13.976], [1.659, 3.563, 14.258], [-5.016, 5.108, 14.21], [-0.914, 2.33, 14.243], [-0.37, 4.813, 15.774], [-1.621, 8.369, 15.582], [-4.317, 7.598, 15.548], [2.373, 5.731, 15.817], [-6.972, 6.608, 15.73], [-2.987, 3.724, 15.756], [-4.983, 5.184, 17.217], [-2.346, 6.191, 17.302], [1.711, 3.285, 17.275], [-3.614, 9.85, 17.211], [0.341, 7.12, 17.387], [-0.978, 2.388, 17.333], [-4.296, 7.562, 18.868], [-6.981, 6.569, 18.813], [2.392, 5.598, 18.854], [-0.315, 4.703, 18.915], [-3.001, 3.88, 18.926], [-1.653, 8.569, 18.911], [-3.666, 9.965, 20.473], [-4.996, 5.324, 20.506], [-0.98, 2.25, 20.444], [1.712, 3.213, 20.434], [-2.282, 6.194, 20.618], [0.371, 7.081, 20.348]]}, "structure_relaxed_in_r2scan": {"lattice_angstrom": [[4.013, 5.676, 0.0], [-8.027, 5.676, 0.0], [-0.864, -1.319, 40.005]], "species": ["Ag", "In", "In", "Ag", "Ag", "In", "Ag", "Ag", "Ag", "Ag", "Ag", "Ag", "Ag", "In", "In", "Ag", "In", "In", "Ag", "Ge", "Ge", "Ge", "Ge", "Ge", "Ge", "Ge", "Ge", "Ge", "Ge", "Ge", "Ge", "Ge", "Ge", "Ge", "Ge", "Ge", "Ge", "Ge", "Ge", "Ge", "Ge", "Ge", "Ge", "Ge", "Ge", "Ge", "Ge", "Ge", "Ge", "Ge", "Ge", "Ge", "Ge", "Ge", "Ge", "Ge", "Ge", "Ge", "Ge", "Ge", "Ge", "Ge", "Ge", "Ge", "Ge", "Ge", "Ge", "Ge", "Ge", "Ge", "Ge", "Ge", "Ge", "Ge", "Ge", "Ge", "Ge", "Ge", "Ge", "Ge", "Ge", "Ge", "Ge", "Ge", "Ge", "Ge", "Ge", "Ge", "Ge", "Ge", "Ge", "Ag", "Ge", "Ge", "In", "In", "In", "Ag", "Ag", "Ag", "Ag", "Ag", "Ag", "Ag", "Ag", "In", "In", "Ag", "In", "Ag", "Ag", "Ag", "Ag", "Ag", "Ag", "Ag", "In", "Ag", "In", "Ag", "In", "Ag", "Ag", "Ag", "Ag", "Ag", "Ag"], "cartesian_positions_angstrom": [[-4.837, 4.263, -18.073], [-2.123, 5.119, -17.938], [-0.788, 1.121, -17.962], [0.573, 5.817, -18.029], [-6.162, 7.953, -17.981], [-3.465, 8.968, -17.891], [-2.908, 2.641, -16.912], [-4.104, 6.602, -16.44], [-6.728, 5.596, -16.344], [-0.2, 3.436, -16.375], [2.42, 4.587, -16.189], [-1.291, 7.204, -16.13], [-3.238, 8.882, -14.899], [-4.387, 4.155, -14.992], [-6.086, 7.853, -14.683], [-2.192, 2.054, -14.425], [0.119, 5.432, -14.435], [-0.253, 0.215, -13.969], [-2.899, 6.326, -13.758], [-2.044, 8.413, -12.255], [-3.977, 4.251, -12.187], [1.996, 2.876, -12.062], [-1.968, 2.813, -12.014], [-0.014, 4.292, -12.006], [-3.986, 9.917, -11.93], [-4.017, 5.667, -10.097], [-2.026, 7.13, -10.09], [-6.028, 7.085, -10.07], [2.009, 7.075, -10.016], [-0.024, 5.71, -10.013], [-4.012, 11.351, -9.959], [-6.017, 8.506, -8.046], [-2.009, 8.504, -8.042], [-4.018, 4.265, -8.055], [-2.012, 2.844, -8.031], [-0.001, 4.258, -8.031], [-4.008, 9.92, -7.994], [-2.007, 7.095, -6.02], [-6.02, 7.095, -6.02], [2.007, 7.095, -6.02], [-4.013, 5.676, -6.02], [-8.027, 5.676, -6.02], [0.0, 5.676, -6.02], [-4.013, 4.257, -4.013], [-4.013, 9.932, -4.013], [0.0, 4.257, -4.013], [-2.007, 8.514, -4.013], [-6.02, 8.514, -4.013], [-2.007, 2.838, -4.013], [-2.007, 7.095, -2.007], [-6.02, 7.095, -2.007], [2.007, 7.095, -2.007], [-4.013, 5.676, -2.007], [-8.027, 5.676, -2.007], [0.0, 5.676, -2.007], [-4.013, 4.257, 0.0], [-4.013, 9.932, 0.0], [0.0, 4.257, 0.0], [-2.007, 8.514, 0.0], [-6.02, 8.514, 0.0], [-2.007, 2.838, 0.0], [-2.007, 7.095, 2.007], [-6.02, 7.095, 2.007], [2.007, 7.095, 2.007], [-4.013, 5.676, 2.007], [-8.027, 5.676, 2.007], [0.0, 5.676, 2.007], [-4.013, 4.257, 4.013], [-4.013, 9.932, 4.013], [0.0, 4.257, 4.013], [-2.007, 8.514, 4.013], [-6.02, 8.514, 4.013], [-2.007, 2.838, 4.013], [-2.007, 7.095, 6.02], [-6.02, 7.095, 6.02], [2.007, 7.095, 6.02], [-4.013, 5.676, 6.02], [-8.027, 5.676, 6.02], [0.0, 5.676, 6.02], [-2.011, 8.573, 7.996], [-3.989, 4.266, 8.018], [-0.025, 4.228, 8.016], [-2.017, 2.81, 8.031], [-4.033, 9.963, 8.05], [1.991, 2.832, 8.045], [-3.954, 5.761, 9.974], [2.017, 6.997, 10.0], [-1.964, 7.221, 10.022], [-0.046, 5.664, 9.994], [-6.035, 7.062, 10.098], [-4.067, 11.14, 10.248], [-5.082, 9.139, 11.656], [-3.517, 4.672, 12.112], [-2.429, 2.475, 12.119], [-1.735, 8.396, 12.476], [-0.32, 4.606, 12.438], [-6.696, 6.887, 12.758], [-2.321, 6.052, 14.042], [0.392, 6.905, 14.074], [-3.669, 10.022, 13.958], [1.644, 3.588, 14.233], [-5.022, 5.091, 14.184], [-0.908, 2.357, 14.211], [-0.363, 4.795, 15.823], [-1.626, 8.385, 15.631], [-4.317, 7.602, 15.481], [2.397, 5.724, 15.797], [-6.974, 6.615, 15.719], [-2.984, 3.726, 15.747], [-4.983, 5.2, 17.199], [-2.352, 6.198, 17.309], [1.727, 3.267, 17.284], [-3.616, 9.858, 17.217], [0.368, 7.116, 17.376], [-0.967, 2.381, 17.332], [-4.284, 7.557, 18.865], [-6.975, 6.559, 18.796], [2.388, 5.594, 18.852], [-0.326, 4.715, 18.886], [-2.996, 3.879, 18.916], [-1.646, 8.568, 18.868], [-3.652, 9.952, 20.422], [-4.972, 5.303, 20.457], [-1.0, 2.262, 20.396], [1.701, 3.209, 20.376], [-2.274, 6.176, 20.623], [0.365, 7.091, 20.316]]}}], "notes_on_the_results": {"notes": ["at hole barriers under 0.02 eV the Fermi level is inside r²SCAN's own valence band, whose holes may hold the barrier up"]}, "run_times": ["structure search with the learned potential PET-MAD, 3 runs (84 to 134 atoms): 444 to 656 s each on 16 vCPUs (AMD EPYC).", "r²SCAN relaxation in our DFT code, 3 runs (84 to 134 atoms): 142 to 196 s each on 16 vCPUs (AMD EPYC).", "r²SCAN single point in our DFT code (134 atoms): 1,056 s on 16 vCPUs (AMD EPYC).", "r²SCAN single point in our DFT code, 2 runs (84 to 127 atoms): 130 to 259 s each on 16 vCPUs (AMD EPYC)."]}